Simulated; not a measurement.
{"formula": "Sr3YTi2O9", "space_group": "P-3m1", "property": "plasma frequency and Fermi velocity", "method": {"name": "r²SCAN", "program": "The DFT code and BoltzTraP2 26.3.1", "known_error": "In our tests on 28 metals, its plasma frequencies missed the measured ones by 13% in the median and were mostly too high, most of all in the magnets Fe and FeSn, at 1.7 and 2.6 times the measured."}, "notes": ["BoltzTraP2 interpolated the bands from 336 irreducible k-points. The sums over the Fermi surface are at 300 K, without spin–orbit coupling. The plasma frequency is Drude's, unscreened. All electrons are taken to have one mean free path λ, which isn't calculated. Correlations that make electrons heavier are left out.", "These are the figures of the magnetic order that is given, and can change much with that order.", "The remaining notes are on the crystal's structure and ground state.", "r²SCAN can give a metal moments that are too large, or that the real one lacks, and can choose the wrong order."], "caution": "The crystal's structure or ground state is in some doubt; see the notes after the results.", "values": {"plasma_frequency_eV": 1.33, "rms_fermi_velocity_1e5_m_per_s": 1.74, "resistivity_times_mean_free_path_1e-16_ohm_m2": 52.3, "lowest_plasma_frequency_eV": 1.02, "highest_plasma_frequency_eV": 1.46, "resistivity_times_mean_free_path_along_best_axis_1e-16_ohm_m2": 44.3, "resistivity_times_mean_free_path_along_worst_axis_1e-16_ohm_m2": 82.1, "spin_polarisation_of_current_percent": -100}, "structure": {"cell": {"a": 5.701, "c": 7.176}, "sites": [["Sr", "1a", 0, 0, 0], ["Sr", "2d", "1/3", "2/3", 0.2968], ["Y", "1b", 0, 0, 0.5], ["Ti", "2d", "1/3", "2/3", 0.8311], ["O", "3e", 0.5, 0, 0], ["O", "6i", 0.1736, 0.8264, 0.6897]], "relaxed_in": "r²SCAN", "starting_structure": "a calculated one from the Alexandria database"}, "ground_state": {"method": "r²SCAN", "program": "dft", "energy_above_hull_meV_per_atom": 104, "magnetic_order": "ferromagnetic", "kind_of_order_is_decided_in_this_method": false}, "notes_on_the_results": {"notes": ["The plasma frequency is 1.46 eV in the ab plane and 1.02 along c, with a root mean square of 1.33.", "The resistivity times λ is 44.3 × 10⁻¹⁶ Ω m² in the ab plane and 82.1 along c, with a harmonic mean of 52.3.", "The mean plasma frequency is 0.05 eV for the majority spin and 1.33 eV for the minority spin, which add in squares. In these sums the two spins have 0.00 and 0.30 states per eV and atom. With one relaxation time, the current's spin polarisation is 100%, in favour of the minority spin.", "The remaining notes are on the crystal's structure and ground state.", "The magnetic order is undecided, since the lowest states are too close to rank with confidence.", "The ground state's Fermi level lies about 0.3 eV below a gap of about 3.0 eV, with 1 hole between them for every 15 atoms. The crystal's carriers and moments are those of holes in its anions' p bands. A functional without exact exchange spreads such holes too far, and so can a hybrid on the same symmetric structure. A real crystal would probably trap them, on single anions or in bonds between two, and not be a magnetic metal."]}, "run_times": {"this_property": ["r²SCAN single point with band energies, 5 runs (15 atoms, 486 k-points, spin-polarised): from 16 s (bands at 131 k-points) to 44 s (bands at 320 k-points) on 16 vCPUs, summing to 2.6 min.", "BoltzTraP2, band interpolation and Boltzmann transport, 3 runs (15 atoms, 15 bands): from 4 s (55 irreducible k-points) to 5 s (336 irreducible k-points) on 4 vCPUs (Intel Xeon), summing to 13 s.", "Together these used 43 vCPU-minutes."]}}